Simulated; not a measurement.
{"formula": "CuAl0.875In0.125Se2", "space_group": "I-42d", "property": "random alloy", "of": {"alloy": "CuAl1-xInxSe2", "x": 0.125}, "method": {"name": "r²SCAN on a special quasirandom cell of 96 atoms, at 0 K and without the entropy of mixing; the gap is HSE06's without spin–orbit coupling, self-consistent on one k-point, plus what a dense mesh adds in the end members, and with degenerate band edges averaged", "program": "The DFT code, and icet 4.0 for the arrangement", "known_error": "In our tests on 14 alloys of tetrahedral semiconductors, the gap (with spin–orbit coupling, where that was calculated) was on average 0.2 eV narrower than the measured one (mostly at low temperature); and six alloys' interaction parameters lay on average 0.03 eV from those fitted to phase diagrams, usually above."}, "notes": ["The gap with spin–orbit coupling is HSE06's, less the 0.02 eV that the coupling takes from the end members' gaps in r²SCAN, in proportion.", "In our tests two codes' mixing energies differed by up to 1.3 meV per atom, which here would be 0.05 eV in the interaction parameter.", "The cell holds only 3 In atoms, so it is a rough stand-in for a random alloy, above all for the bowing.", "The distances are means over each shared site's 4 nearest atoms."], "values": {"band_gap_eV": 1.99, "band_gap_with_spin_orbit_eV": 1.97, "gap_type": "direct", "valence_top_at": "Γ", "conduction_bottom_at": "Γ", "bowing_at_this_x_eV": 0.97, "end_members_gaps_in_this_structure_eV": {"CuAlSe2": 2.28, "CuInSe2": 0.75}, "mixing_energy_meV_per_atom": 3.4, "interaction_parameter_eV_per_shared_site": 0.126, "formation_energy_eV_per_atom": -0.726, "density_g_per_cm3": 4.9, "volume_Å3_per_atom": 21.96, "volume_above_vegards_law_percent": 0.0, "mean_nearest_neighbour_distances_Å": {"Al–Se": 2.41, "In–Se": 2.59}}, "structure": {"cell": {"a": 5.619, "c": 11.129}, "sites": [["Cu", "4a", 0, 0, 0], [{"Al": 0.875, "In": 0.125}, "4b", 0, 0, 0.5], ["Se", "8d", 0.2485, 0.25, 0.125]], "relaxed_in": "r²SCAN", "starting_structure": "one between the relaxed CuAlSe2 and CuInSe2, both begun in the structure of CuAlSe2, which is a measured one from the Crystallography Open Database"}, "ground_state": {"method": "r²SCAN", "program": "dft", "energy_above_hull_meV_per_atom": 3}, "notes_on_the_results": {"notes": ["The structure is the supercell's average, in CuAlSe2's symmetry, and the atoms lie up to 0.22 Å from its sites. A learned potential took the relaxation's first steps, and DFT finished it.", "The formation energy is relative to fcc Cu, fcc Al, tetragonal In and trigonal Se."]}, "run_times": {"this_property": ["r²SCAN single point, 2 runs (8 atoms): 6 s (245 k-points) and 9 s (75 k-points, spin-polarised) on 4 vCPUs.", "r²SCAN relaxation (8 atoms, 75 k-points, 4 steps): 11 s on 4 vCPUs (Intel Xeon Platinum 8488C).", "r²SCAN single point with band energies, 2 runs (8 atoms, 75 k-points): 7 s (bands at 38 k-points) and 8 s (bands at 11 k-points) on 4 vCPUs.", "The learned potential PET-MAD, first guess at the structure, which DFT may not use (8 atoms): 12 s on 4 vCPUs (AMD EPYC).", "r²SCAN single point, 8 runs (8 atoms): from 12 s (75 k-points, spin-polarised) to 36 s (200 k-points, spin-polarised, light settings) on 4 vCPUs, summing to 3.1 min.", "r²SCAN relaxation, 3 runs (8 atoms): from 12 s (75 k-points, 5 steps) to 46 s (200 k-points, 4 steps) on 4 vCPUs (Intel Xeon), summing to 77 s.", "r²SCAN relaxation (96 atoms, 2×2×2 k-mesh, 4 steps): 3.3 min on 16 vCPUs (Intel Xeon).", "r²SCAN single point with band energies, 4 runs (8 atoms): from 9 s (12 k-points, bands at 2 k-points) to 33 s (245 k-points, bands at 105 k-points) on 4 vCPUs, summing to 78 s.", "r²SCAN single point with band energies, 2 runs: 34 s (8 atoms, 245 k-points, bands at 336 k-points) and 39 s (96 atoms, 1 k-point, bands at 1 k-point) on 16 vCPUs (Intel Xeon).", "The learned potential PET-MAD, relaxations of the shaken end members, with the choice of their supercell (96 atoms): 60 s on 4 vCPUs (AMD EPYC).", "HSE06 single point with band energies, 4 runs (8 atoms, bands at 2 k-points): from 17 s to 33 s (both of those: 12 k-points) on 16 vCPUs, summing to 98 s.", "icet and the learned potential PET-MAD, search for a special quasirandom structure, and its relaxation to start DFT from (96 atoms): 52 s on 4 vCPUs (AMD EPYC).", "r²SCAN+SOC single point with band energies, 2 runs (8 atoms, 12 k-points, bands at 2 k-points): 22 to 45 s each on 4 vCPUs.", "HSE06 single point with unfolded bands (96 atoms, 1 k-point, bands at 1 k-point): 27 min on 32 vCPUs (Intel Xeon).", "Together these used 17 vCPU-hours.", "Its runs, timed or not, include those on its pure end members."]}}